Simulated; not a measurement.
{"material": "amorphous SiO₂/largely crystalline HfO₂ with an oxide layer of 75% Zr and 25% La", "family": "dipole layers between amorphous silica and largely crystalline hafnia", "design": {"dopant": "La", "codopant": "Zr", "share": 75}, "added_cations_1e14_per_cm2": {"La": 1.81, "Zr": 5.44}, "method": "Learned potentials made this structure. NEP89 quenched the two films, and PET-MAD relaxed them, and then, with every mass set to 25 u, melted the middle of the stack at 5000 K, held it at 3200 K for 4.5 ps, cooled it to 1400 K in 9 ps and then to 100 K, and relaxed it. r²SCAN at 500 eV (PAW, Γ point, dipole correction) then relaxed it for up to 12 steps, towards 0.12 eV/Å. Atoms tagged 0 stayed where the potentials put them, and those tagged 2 moved as one body. The undoped stacks' and crystalline oxides' values were calculated beforehand in the DFT code, with the same PAW files. A threshold shift is the vacuum step of a blank, which is the same stack with a layer of HfO₂, less this stack's.", "check_against_measurements": "This method missed its check: for six elements, differences between mean shifts were 0.32 V off, where 0.25 was allowed and predicting no change gives 0.44. That supports a large change's direction, and not its size. The other quantities are unchecked. No measured shift was compared for Zr.", "limits": "There is no silicon channel, gate metal or fixed charge, and the layer was put at the interface by hand. The potentials have no explicit long-range electrostatics. PET-MAD's energies favour large dipoles more than r²SCAN's do, so it probably exaggerates differences between layers. The slab's free faces can set its gap. The melt's height is fixed by an assumed volume for each oxide, which the added thickness mostly repeats.", "note": "This is one small glass. Its step scatters from glass to glass by 0.6 to 1.2 V, depending on the layer, so only the mean of many is a prediction. A state's shares are as the DFT code divides it among the atoms, and another division would give other shares.", "zero_of_the_shifts": "The blank only adds HfO₂ to HfO₂, which should shift nothing, yet its vacuum step lies 0.26 ± 0.05 V from that of the stack with no layer, for an unknown cause. So the zero of these shifts is unsure by about that much, and those from the blank were mostly more negative than the measured ones. This layer's mean shift is negative from the blank and positive from the stack with no layer, so the calculation doesn't show which way it moves a threshold.", "threshold_shift_of_all_cells_V": {"mean": -0.254, "standard_error": 0.067, "cells": 128, "mean_from_the_stack_with_no_layer": 0.01}, "r2SCAN": {"vacuum_step_hafnia_less_silica_eV": -2.249, "slab_gap_eV": 4.033, "highest_filled_state_shares": {"O": 0.96, "Si": 0.04, "Hf": 0.0, "Zr": 0.0, "La": 0.0}, "lowest_empty_state_shares": {"O": 0.4, "Si": 0.0, "Hf": 0.35, "Zr": 0.21, "La": 0.03}, "threshold_shift_V": 1.481, "largest_force_left_eV_per_angstrom": 0.106, "dopants": {"La": {"effective_coordination_number": 5.32, "oxygen_bond_angstrom": 2.428, "share_of_its_oxygens_on_Si": 0.5, "share_of_its_oxygens_on_Hf": 0.42}, "Zr": {"effective_coordination_number": 5.34, "oxygen_bond_angstrom": 2.075, "share_of_its_oxygens_on_Si": 0.23, "share_of_its_oxygens_on_Hf": 0.65}}, "Si_O_Si_bridges": 44, "oxygens_on_one_Si": 8, "O_O_bonds": 0}, "structure_from_the_learned_potentials": {"cell_angstrom": [10.5, 10.5, 29.0], "elements": "O Si Si O O Si Si O O Si O O O O O O Si Si O O O O O Si O O O O O Si O O Si Si Si O O O O O Si O Si O O Si O Si O O O O O O Si Si Si O Si O Si O O O O O Si Si Si O O O O O Hf O O O O O Hf O Hf O Hf O O O O Hf O O O O O Hf O Hf Hf O Hf O O Hf Hf O O O O Hf O O Hf O O Hf Hf O Hf Hf O Hf Hf O O O Hf O O O O Hf O Hf O O Hf Hf O O O O O O O Zr O La O O Zr O Zr O O Zr O O O O O Zr O Zr O La O", "tags": "10001001011011011111001100001111101001110010110010011001110010110010011122221221212122121122222112222121121211221221121211111121211221122211111111111111111111111111111", "positions_angstrom": [[3.0, 2.256, 10.265], [0.858, 0.258, 6.408], [0.683, 7.931, 6.06], [0.767, 7.976, 7.69], [8.473, 2.943, 17.851], [5.648, 7.048, 6.315], [1.409, 3.101, 6.473], [2.525, 2.219, 12.892], [6.904, 7.275, 5.262], [3.069, 0.912, 13.71], [0.159, 9.088, 12.091], [8.52, 2.298, 7.936], [5.276, 1.602, 16.702], [6.483, 1.294, 12.331], [2.857, 6.079, 7.78], [2.728, 10.075, 12.867], [2.037, 6.357, 11.971], [5.919, 1.789, 13.739], [8.934, 7.552, 11.096], [1.934, 8.987, 10.016], [10.346, 3.455, 6.215], [1.143, 9.414, 5.526], [1.261, 0.598, 11.22], [9.453, 9.083, 11.011], [4.306, 6.373, 5.659], [8.108, 4.556, 6.714], [7.948, 8.412, 7.347], [8.141, 2.042, 5.462], [8.346, 10.192, 11.415], [6.781, 2.389, 8.654], [8.832, 4.909, 11.42], [2.23, 5.937, 10.412], [5.713, 7.796, 10.342], [8.178, 8.204, 5.726], [7.732, 1.179, 11.328], [1.36, 10.481, 7.931], [1.685, 6.778, 5.532], [5.006, 2.234, 8.369], [6.365, 8.985, 9.357], [2.411, 7.933, 12.176], [8.206, 0.493, 6.016], [6.148, 6.028, 7.463], [9.716, 3.634, 12.007], [6.993, 0.261, 7.111], [0.552, 5.956, 12.414], [1.692, 9.456, 11.615], [1.627, 2.932, 8.06], [8.802, 3.104, 6.539], [9.941, 9.38, 9.493], [5.395, 8.51, 7.044], [6.852, 3.969, 8.965], [8.806, 2.317, 11.726], [4.45, 7.078, 9.613], [9.749, 0.4, 6.53], [2.838, 5.842, 6.186], [3.479, 2.9, 8.864], [8.27, 6.191, 10.552], [6.682, 6.504, 10.675], [6.639, 9.308, 7.779], [1.596, 1.596, 5.84], [1.81, 2.083, 11.356], [2.412, 4.269, 5.9], [5.344, 8.48, 11.74], [7.052, 1.399, 9.873], [9.667, 7.594, 5.537], [8.064, 9.692, 5.021], [3.384, 5.914, 9.283], [0.899, 9.18, 8.781], [7.376, 5.182, 8.031], [8.48, 5.945, 8.953], [0.67, 3.248, 11.345], [3.955, 4.398, 9.204], [4.538, 6.585, 22.167], [4.208, 8.335, 23.978], [3.059, 10.085, 23.552], [7.016, 4.835, 23.932], [0.691, 10.115, 18.539], [9.461, 8.338, 23.976], [7.059, 10.089, 21.973], [10.476, 5.103, 16.244], [0.395, 1.336, 22.446], [0.619, 4.823, 20.226], [5.652, 4.835, 22.454], [8.65, 10.053, 18.274], [3.062, 3.085, 23.55], [1.764, 4.841, 23.928], [5.424, 6.398, 14.527], [7.065, 6.579, 21.971], [3.19, 4.886, 20.117], [7.179, 9.995, 19.838], [4.535, 3.085, 22.159], [4.534, 10.088, 22.168], [9.786, 6.589, 22.163], [1.763, 1.336, 23.918], [9.46, 4.841, 23.979], [2.141, 10.081, 19.922], [3.165, 10.348, 17.945], [8.315, 6.586, 23.556], [5.65, 1.338, 22.457], [9.458, 1.331, 23.974], [8.313, 3.086, 23.561], [5.645, 9.998, 18.495], [1.81, 3.089, 21.966], [1.986, 3.108, 19.824], [4.601, 4.828, 18.654], [7.065, 3.086, 21.974], [3.202, 8.357, 19.671], [9.786, 3.09, 22.17], [0.615, 1.443, 20.25], [9.865, 1.299, 18.543], [9.78, 10.086, 22.157], [7.019, 8.335, 23.924], [9.876, 4.882, 18.438], [1.81, 10.083, 21.965], [1.814, 6.585, 21.966], [7.346, 3.054, 19.93], [7.191, 6.651, 19.821], [4.204, 1.34, 23.978], [4.46, 8.416, 17.823], [3.062, 6.584, 23.554], [5.835, 6.607, 18.232], [4.629, 1.359, 18.597], [2.09, 6.615, 19.877], [5.877, 4.932, 20.3], [8.425, 4.796, 19.852], [3.154, 1.327, 20.091], [0.401, 4.84, 22.451], [5.92, 3.147, 18.541], [1.766, 8.338, 23.923], [0.572, 3.161, 18.243], [0.675, 8.28, 20.284], [8.313, 10.085, 23.554], [7.016, 1.34, 23.933], [6.716, 6.592, 16.138], [5.977, 8.277, 20.365], [4.206, 4.831, 23.973], [0.399, 8.339, 22.448], [5.648, 8.337, 22.454], [3.238, 5.675, 12.9], [5.908, 1.323, 20.3], [1.11, 6.985, 14.664], [8.412, 1.363, 20.003], [2.996, 8.366, 16.282], [2.298, 0.882, 15.132], [2.698, 4.794, 15.679], [9.836, 8.356, 18.573], [8.434, 8.276, 20.066], [0.928, 3.004, 15.608], [8.278, 6.598, 14.921], [3.297, 6.388, 18.01], [4.237, 4.834, 14.389], [3.392, 3.137, 18.29], [6.744, 2.812, 16.543], [8.534, 6.626, 18.02], [0.132, 1.084, 16.58], [1.569, 10.034, 16.612], [5.157, 3.219, 13.753], [7.141, 1.93, 14.789], [4.672, 0.708, 13.991], [9.944, 3.87, 13.646], [0.369, 8.424, 16.704], [1.711, 6.615, 16.464], [5.881, 4.65, 16.354], [10.027, 5.94, 14.199], [5.74, 8.298, 16.255], [4.364, 8.355, 13.657], [0.695, 6.506, 18.363]]}, "structure_after_r2SCAN": {"cell_angstrom": [10.5, 10.5, 29.0], "elements": "O Si Si O O Si Si O O Si O O O O O O Si Si O O O O O Si O O O O O Si O O Si Si Si O O O O O Si O Si O O Si O Si O O O O O O Si Si Si O Si O Si O O O O O Si Si Si O O O O O Hf O O O O O Hf O Hf O Hf O O O O Hf O O O O O Hf O Hf Hf O Hf O O Hf Hf O O O O Hf O O Hf O O Hf Hf O Hf Hf O Hf Hf O O O Hf O O O O Hf O Hf O O Hf Hf O O O O O O O Zr O La O O Zr O Zr O O Zr O O O O O Zr O Zr O La O", "tags": "10001001011011011111001100001111101001110010110010011001110010110010011122221221212122121122222112222121121211221221121211111121211221122211111111111111111111111111111", "positions_angstrom": [[2.955, 2.235, 10.225], [0.858, 0.258, 6.408], [0.683, 7.931, 6.06], [0.767, 7.976, 7.69], [8.268, 3.002, 17.604], [5.648, 7.048, 6.315], [1.409, 3.101, 6.473], [2.398, 2.249, 12.803], [6.904, 7.275, 5.262], [2.954, 0.951, 13.618], [0.091, 9.088, 12.081], [8.52, 2.298, 7.936], [5.042, 1.674, 16.444], [6.362, 1.235, 12.189], [2.857, 6.079, 7.78], [2.581, 10.084, 12.852], [1.937, 6.36, 11.87], [5.818, 1.759, 13.585], [8.876, 7.534, 11.117], [1.928, 8.989, 10.01], [10.346, 3.455, 6.215], [1.143, 9.414, 5.526], [1.174, 0.587, 11.152], [9.402, 9.06, 10.988], [4.306, 6.373, 5.659], [8.108, 4.556, 6.714], [7.948, 8.412, 7.347], [8.141, 2.042, 5.462], [8.284, 10.157, 11.378], [6.76, 2.394, 8.612], [8.706, 4.888, 11.415], [2.142, 5.983, 10.312], [5.679, 7.812, 10.325], [8.178, 8.204, 5.726], [7.655, 1.128, 11.246], [1.36, 10.481, 7.931], [1.685, 6.778, 5.532], [4.982, 2.258, 8.335], [6.365, 8.98, 9.349], [2.333, 7.921, 12.153], [8.206, 0.493, 6.016], [6.148, 6.028, 7.463], [9.619, 3.592, 11.903], [6.993, 0.261, 7.111], [0.438, 5.942, 12.24], [1.617, 9.446, 11.589], [1.627, 2.932, 8.06], [8.802, 3.104, 6.539], [9.927, 9.343, 9.483], [5.395, 8.51, 7.044], [6.852, 3.969, 8.965], [8.699, 2.282, 11.676], [4.412, 7.094, 9.614], [9.749, 0.4, 6.53], [2.838, 5.842, 6.186], [3.457, 2.909, 8.845], [8.208, 6.192, 10.539], [6.626, 6.505, 10.656], [6.639, 9.308, 7.779], [1.596, 1.596, 5.84], [1.712, 2.076, 11.248], [2.412, 4.269, 5.9], [5.328, 8.527, 11.707], [7.03, 1.349, 9.78], [9.667, 7.594, 5.537], [8.064, 9.692, 5.021], [3.366, 5.921, 9.275], [0.899, 9.18, 8.781], [7.376, 5.182, 8.031], [8.471, 5.952, 8.954], [0.551, 3.22, 11.198], [3.928, 4.399, 9.242], [4.305, 6.634, 21.897], [3.975, 8.383, 23.708], [2.826, 10.134, 23.282], [6.784, 4.884, 23.662], [0.479, 10.15, 18.282], [9.228, 8.386, 23.705], [6.827, 10.137, 21.703], [10.311, 5.146, 16.032], [0.163, 1.384, 22.176], [0.393, 4.864, 19.976], [5.42, 4.883, 22.184], [8.441, 10.101, 18.019], [2.83, 3.133, 23.28], [1.532, 4.889, 23.658], [5.279, 6.424, 14.298], [6.832, 6.628, 21.701], [2.967, 4.923, 19.86], [6.973, 10.045, 19.567], [4.303, 3.134, 21.889], [4.301, 10.136, 21.898], [9.554, 6.637, 21.892], [1.53, 1.384, 23.648], [9.227, 4.889, 23.709], [1.928, 10.137, 19.662], [2.963, 10.38, 17.715], [8.083, 6.634, 23.285], [5.418, 1.386, 22.187], [9.225, 1.38, 23.704], [8.081, 3.135, 23.29], [5.458, 10.054, 18.217], [1.577, 3.138, 21.696], [1.77, 3.154, 19.562], [4.381, 4.869, 18.392], [6.833, 3.134, 21.704], [2.991, 8.415, 19.447], [9.553, 3.138, 21.9], [0.392, 1.48, 19.988], [9.649, 1.34, 18.274], [9.547, 10.134, 21.887], [6.786, 8.383, 23.654], [9.672, 4.929, 18.188], [1.577, 10.131, 21.695], [1.582, 6.633, 21.696], [7.133, 3.103, 19.666], [6.982, 6.693, 19.555], [3.972, 1.388, 23.708], [4.258, 8.462, 17.584], [2.829, 6.633, 23.283], [5.65, 6.636, 17.963], [4.41, 1.399, 18.329], [1.891, 6.67, 19.624], [5.649, 4.98, 20.037], [8.204, 4.843, 19.598], [2.935, 1.385, 19.838], [0.168, 4.888, 22.181], [5.71, 3.191, 18.282], [1.534, 8.386, 23.652], [0.367, 3.199, 17.993], [0.459, 8.328, 20.029], [8.081, 10.133, 23.284], [6.783, 1.388, 23.663], [6.528, 6.628, 15.899], [5.745, 8.319, 20.085], [3.974, 4.88, 23.703], [0.167, 8.387, 22.177], [5.415, 8.385, 22.184], [3.093, 5.583, 12.751], [5.683, 1.37, 20.034], [0.906, 7.017, 14.457], [8.192, 1.411, 19.74], [2.786, 8.405, 16.064], [2.204, 0.966, 15.044], [2.581, 4.858, 15.508], [9.634, 8.397, 18.317], [8.21, 8.325, 19.804], [0.824, 3.04, 15.42], [8.102, 6.579, 14.72], [3.115, 6.462, 17.796], [4.135, 4.822, 14.215], [3.174, 3.183, 18.03], [6.543, 2.854, 16.296], [8.344, 6.665, 17.781], [-0.074, 1.115, 16.332], [1.345, 10.054, 16.369], [5.103, 3.209, 13.61], [7.035, 1.843, 14.645], [4.553, 0.714, 13.852], [9.877, 3.84, 13.53], [0.137, 8.457, 16.461], [1.515, 6.629, 16.228], [5.682, 4.692, 16.111], [9.854, 5.944, 13.967], [5.533, 8.344, 16.01], [4.296, 8.454, 13.598], [0.499, 6.551, 18.13]]}, "run_times": ["melt and quench of 2 cells with the learned potential PET-MAD, 64 runs (167 atoms): 2,457 to 5,868 s each on 4 vCPUs (AMD EPYC, Intel Xeon).", "r²SCAN relaxation, 128 runs (167 atoms): 83 to 925 s each on 16 vCPUs (AMD EPYC, Intel Xeon).", "HSE06 single point, 4 runs (167 atoms): 431 to 597 s each on 16 vCPUs (AMD EPYC)."]}